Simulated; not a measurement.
{"subject": "Segregation of As in place of Si to the (112)[1-10] symmetric tilt boundary of WSi2 (C11b)", "series": ["Guests in place of Si at the (112)[1-10] symmetric tilt boundary of WSi2 (C11b), in which the guest changes", "As in place of Si at the grain boundaries of WSi2 (C11b), in which the boundary changes"], "method": "Plane-wave PAW r²SCAN, at a cutoff of 390 eV, with no spin–orbit coupling, zero-point energy or entropy. The periodic cell has 168 sites and one guest for every 0.82 nm² of the boundary, 9.1 Å from its images. Its size is fixed, and its second boundary, whose atoms are held, is 14.1 Å away. The learned potential PET-MAD proposed forms at the boundary from 36 starts. r²SCAN relaxed 6 of those forms, mostly the likeliest to be lowest. The perfect crystal, in a cell of 81 sites, was searched likewise. Throughout, the perfect crystal included, the guest replaces one Si atom. It may prefer another sort of site, which isn't compared here. A guest beside a vacancy wasn't tried, and a large one may lie lower there. Relaxations ran to 0.015 eV/Å, looser than the program's default, on 5 k-points with a Gaussian smearing of 0.25 eV. Each energy is a single point on 24 k-points, at a smearing of 0.15 eV, with a search for lower electronic states, extrapolated to no smearing. In those the program solves a few k-points and interpolates to the rest, which isn't its default, and the search's trials take a coarser mesh. The other cells' meshes are about as dense. The other methods are such single points on r²SCAN's lowest structures, scaled to their own volume of WSi2: PBEsol (330 eV, lengths × 0.9988) and RPBE (330 eV, lengths × 1.011). Neighbours are an element's atoms up to 1.25 times as far as its nearest. A Bader charge is left out where the program warned that the basins are ill-defined. A segregation energy is a form's energy less that of the guest's lowest form in the perfect crystal, so a negative one means that the boundary binds it. Whether the guest would dissolve or precipitate isn't tested.", "known_errors": "In our tests on 6 cases in conducting compounds, twice the area moved the lowest segregation energy by 0.03 eV on average (3% of the mean size, and at most 0.05 eV), and the change in the work of separation by 0.02 eV on average (2% of the mean size, and at most 0.03 eV). Harder searches on other potentials found a form over 0.05 eV lower, in the bulk or at the boundary, in 1 of 20 random cases, and on the faces in 1 of 20. The wider cells were of NiAl, RuAl and TiN, the searches were in those, ZrN and TaN, and neither had a silicide or an antisite. In MoSi2 and WSi2 a defect's energy can converge slowly with the cell's size. So a weak binding's sign may differ at a lower coverage. For Si sites at this twin the two cells' errors mostly cancel, so the perfect crystal's usual cell is kept. ", "lab_check": "Too few measurements could be compared to pass or fail our segregation energies in conducting compounds. Against the only one, a loosely measured free energy in NiAl, r²SCAN bound the guest too strongly, by 438% of the measured size.", "clean_boundary": {"method": "r²SCAN", "crystal": "C11b", "disorientation_deg": 60.27, "energy_J_m2": 1.663, "excess_volume_A": 0.39, "work_of_separation_J_m2": 3.43, "roomiest_hole_radius_A": 2.3, "roomiest_hole_radius_in_the_bulk_A": 1.74, "repeat_in_coincidence_cells": 1, "found_by": "A search of 8,055 trials on interatomic potentials, ranked by the learned PET-MAD, varied the grains' slide, the boundary's number of atoms and its repeat, at the crystal's composition. r²SCAN relaxed the lowest candidates, and this is the lowest of those that ended soundly, or the simplest that ties with it. Another form lies within 3% of its energy."}, "in_the_perfect_crystal": [{"form": "in place of Si", "r²SCAN": {"site_without_the_guest": {"neighbours": "9 Si at a mean 2.88 Å and 5 W at a mean 2.61 Å", "Voronoi_volume_A3": 13.4}, "guest_to_neighbours_A": {"W": [2.61, 2.61, 2.61, 2.61, 2.62], "Si": [2.64, 2.68, 2.68, 2.68, 2.69, 3.22, 3.22, 3.23, 3.23]}, "guest_Voronoi_volume_A3": 13.9, "largest_move_of_the_host_A": 0.06, "guest_Bader_charge_e": -0.55}}], "at_the_boundary": [{"form": "in place of Si, on the plane", "such_places_per_nm2": 9.75, "r²SCAN": {"site_without_the_guest": {"neighbours": "4 Si at a mean 2.47 Å and 4 W at a mean 2.62 Å", "Voronoi_volume_A3": 14.0}, "guest_off_that_site_A": 1.49, "guest_to_neighbours_A": {"Si": [2.39], "W": [2.48, 2.48, 2.54, 2.54]}, "guest_Voronoi_volume_A3": 17.1, "largest_move_of_the_host_A": 1.8, "guest_Bader_charge_e": -0.74, "segregation_energy_eV": -0.8}}, {"form": "in place of Si, 1.3 Å from the plane (the roomiest site)", "such_places_per_nm2": 9.75, "r²SCAN": {"site_without_the_guest": {"neighbours": "5 W at a mean 2.66 Å and 5 Si at a mean 2.65 Å", "Voronoi_volume_A3": 14.6}, "guest_to_neighbours_A": {"W": [2.61, 2.66, 2.66, 2.66, 2.77], "Si": [2.67, 2.71, 2.71, 2.76, 2.81]}, "guest_Voronoi_volume_A3": 15.3, "largest_move_of_the_host_A": 0.1, "segregation_energy_eV": -0.4}}, {"form": "in place of Si, 2.8 Å from the plane", "such_places_per_nm2": 9.75, "r²SCAN": {"site_without_the_guest": {"neighbours": "5 W at a mean 2.64 Å and 9 Si at a mean 2.86 Å", "Voronoi_volume_A3": 13.7}, "guest_to_neighbours_A": {"W": [2.59, 2.59, 2.62, 2.63, 2.78], "Si": [2.67, 2.71, 2.71, 2.71, 2.8, 3.04, 3.04, 3.24, 3.24]}, "guest_Voronoi_volume_A3": 14.2, "largest_move_of_the_host_A": 0.08, "segregation_energy_eV": -0.25}}, {"form": "in place of Si, 3.6 Å from the plane (the tightest site)", "such_places_per_nm2": 9.75, "r²SCAN": {"site_without_the_guest": {"neighbours": "5 Si at a mean 2.57 Å and 5 W at a mean 2.60 Å", "Voronoi_volume_A3": 13.0}, "guest_to_neighbours_A": {"Si": [2.49, 2.62, 2.62, 2.7, 2.7], "W": [2.56, 2.59, 2.59, 2.62, 2.63]}, "guest_Voronoi_volume_A3": 13.5, "largest_move_of_the_host_A": 0.06, "segregation_energy_eV": 0.04}}], "lowest_form": {"segregation_energy_eV": {"r²SCAN": -0.8, "PBEsol": -0.75, "RPBE": -0.75}, "agreement": "The methods agree on the sign. In r²SCAN, PBEsol and RPBE the boundary binds the guest. They span 0.05 eV, or 6% of the largest."}, "cohesion": {"method": "The cell is parted at the weakest cut that was found for the clean boundary (others may be as weak) by 13 Å of vacuum, with a dipole correction, and relaxed. The change in the work of separation is the guest's energy on the faces less that in its lowest form at the boundary (Rice and Wang's measure), so a positive one strengthens it and a negative one embrittles it. This is ideal brittle parting, with no plasticity, and it matters only as far as the guest gathers there. r²SCAN relaxed 1 of the potential's forms on the faces.", "lab_check": "Too few measurements could be compared to pass or fail our changes to cohesion in conducting compounds. r²SCAN had the right sign for 0 of 2 guests that mechanical tests find to strengthen NiAl's boundaries, or for 2 of 2 with the guest left where the cut finds it. No other compound was checked.", "with_the_guest_in_its_lowest_form_on_or_just_under_either_face": {"form": "in place of Si, 0.2 Å beyond the outermost plane of a face that ends in Si", "r²SCAN": {"site_without_the_guest": {"neighbours": "1 Si at a mean 2.33 Å and 3 W at a mean 2.60 Å"}, "guest_to_neighbours_A": {"Si": [2.37], "W": [2.55, 2.55, 2.96]}, "largest_move_of_the_host_A": 0.06, "guest_Bader_charge_e": -0.64, "change_in_work_function_eV": -0.13, "segregation_energy_eV": -2.04}, "change_in_work_of_separation_eV_per_guest": {"r²SCAN": -1.24, "PBEsol": -1.09, "RPBE": -1.15}, "at_this_coverage": {"r²SCAN": {"J_m2": -0.24, "percent_of_the_clean_work": -7.1}}, "agreement": "The methods agree on the sign. In r²SCAN, PBEsol and RPBE it lowers the work of separation of the boundary. They span 0.15 eV, or 12% of the largest."}, "with_the_guest_left_where_that_cut_finds_it": "the same form"}, "structure": {"about": "The lowest form at the boundary, relaxed in r²SCAN, in Å, from the guest outwards. The boundary is normal to z.", "cell": [[9.084, 0.0, 0.0], [4.542, 9.029, 0.0], [0.0, 0.0, 28.266]], "atoms": "As 0.00 0.00 0.00; Si 0.00 2.39 0.00; W 2.48 -0.11 0.00; W -2.48 -0.11 0.00; W 0.00 -1.26 -2.21; W 0.00 -1.26 2.21; Si 2.30 2.20 1.39; Si 2.30 2.20 -1.39; Si -2.30 2.20 -1.39; Si -2.30 2.20 1.39; Si 2.30 -2.30 1.36; Si 2.30 -2.30 -1.36; Si -2.30 -2.30 -1.36; Si -2.30 -2.30 1.36; Si 2.25 -0.08 2.74; Si 2.25 -0.08 -2.74; Si -2.25 -0.08 -2.74; Si -2.25 -0.08 2.74; Si 0.00 1.04 -3.39; Si 0.00 1.04 3.39; Si 0.00 -3.54 1.12; Si 0.00 -3.54 -1.12; W 0.00 3.34 -2.20; W 0.00 3.34 2.20; Si 4.54 0.98 1.14; Si 4.54 0.98 -1.14; Si 0.00 -1.21 -4.76; Si 0.00 -1.21 4.76; Si 0.00 -3.47 -3.55; Si 0.00 -3.47 3.55; W 2.25 4.45 0.00; W -2.25 4.45 0.00; W -2.27 2.17 -4.08; W 2.27 2.17 -4.08; W 2.27 2.17 4.08; W -2.27 2.17 4.08; W -4.54 -1.23 -2.21; W -4.54 -1.23 2.21; W -2.27 -2.34 -4.09; W 2.27 -2.34 4.09; W 2.27 -2.34 -4.09; W -2.27 -2.34 4.09; Si 2.28 4.44 -2.77; Si 2.27 4.44 2.77; Si -2.28 4.44 -2.77; Si -2.28 4.44 2.77; Si 0.00 3.26 -4.78; Si 0.00 3.26 4.78; Si -4.54 -3.51 -1.12; Si -4.54 -3.51 1.12; Si 4.54 1.02 3.57; Si 4.54 1.02 -3.57; Si 2.27 -0.09 -5.41; Si 2.27 -0.08 5.41; Si -2.27 -0.08 -5.41; Si -2.27 -0.08 5.41; W 4.54 3.29 2.22; W 4.54 3.29 -2.22; W 0.00 1.03 -6.07; W 0.00 1.03 6.07; Si -4.54 -1.23 -4.77; Si -4.54 -1.23 4.77; Si -4.54 -3.48 -3.56; Si -4.54 -3.48 3.56; W 0.00 -3.49 -6.10; W 0.00 -3.49 6.10; Si 4.54 3.29 4.76; Si 4.54 3.29 -4.76; Si -2.27 4.42 -5.42; Si 2.27 4.42 -5.42; Si 2.27 4.43 5.42; Si -2.27 4.43 5.42; Si 2.27 2.14 -6.71; Si -2.27 2.14 -6.72; Si 2.27 2.14 6.72; Si -2.27 2.14 6.72; Si -2.27 -2.37 -6.72; Si 2.27 -2.37 -6.72; Si 2.27 -2.37 6.72; Si -2.27 -2.37 6.72; Si 0.00 -1.23 -7.41; Si 0.00 -1.23 7.41; W 4.54 1.02 6.10; W 4.54 1.02 -6.10; Si 0.00 3.28 -7.41; Si 0.00 3.28 7.41; W 2.27 -0.11 -8.02; W -2.27 -0.11 -8.02; W 2.27 -0.11 8.02; W -2.27 -0.11 8.02; W -4.54 -3.49 -6.10; W -4.54 -3.49 6.10; Si 0.00 1.00 -8.69; Si 0.00 1.00 8.69; Si -4.54 -1.23 -7.41; Si -4.54 -1.23 7.41; Si 4.54 3.28 7.41; Si 4.54 3.28 -7.41; Si 0.00 -3.51 -8.70; Si 0.00 -3.51 8.71; W -2.27 4.40 -8.02; W 2.27 4.40 -8.02; W 2.27 4.40 8.02; W -2.27 4.40 8.02; Si 4.54 1.00 -8.71; Si 4.54 1.00 8.71; Si -2.27 2.14 -9.37; Si 2.27 2.14 -9.37; Si 2.27 2.14 9.37; Si -2.27 2.14 9.37; Si -2.27 -2.37 -9.37; Si 2.27 -2.37 -9.37; Si -2.27 -2.37 9.37; Si 2.27 -2.37 9.37; W 0.00 -1.25 -10.03; W 0.00 -1.25 10.03; Si -4.54 -3.51 -8.71; Si -4.54 -3.51 8.71; W 0.00 3.26 -10.03; W 0.00 3.26 10.03; Si -2.27 -0.12 -10.57; Si 2.27 -0.12 -10.57; Si 2.27 -0.12 10.57; Si -2.27 -0.12 10.57; W -4.54 -1.25 -10.03; W -4.54 -1.25 10.03; Si 0.00 1.00 11.36; Si 0.00 1.00 -11.36; W 4.54 3.26 -10.03; W 4.54 3.26 10.03; Si -2.27 4.40 -10.57; Si 2.27 4.40 -10.57; Si 2.27 4.40 10.57; Si -2.27 4.40 10.57; Si 0.00 -3.52 11.37; Si 0.00 -3.52 -11.37; Si 4.54 1.00 -11.37; Si 4.54 1.00 11.37; W -2.27 2.13 -11.92; W 2.27 2.13 -11.92; W -2.27 2.13 11.92; W 2.27 2.13 11.92; W -2.27 -2.38 -11.92; W 2.27 -2.38 -11.92; W -2.27 -2.38 11.92; W 2.27 -2.38 11.92; Si -4.54 -3.52 -11.37; Si -4.54 -3.52 11.37; Si 0.00 -1.34 -12.79; Si 0.00 -1.34 12.79; Si 0.00 3.17 -12.79; Si 0.00 3.17 12.79; Si -2.27 -0.07 -13.01; Si 2.27 -0.07 -13.01; Si -2.27 -0.07 13.01; Si 2.27 -0.07 13.01; Si -4.54 -1.34 -12.79; Si -4.54 -1.34 12.79; Si -2.27 4.45 -13.01; Si 2.27 4.45 -13.01; Si 4.54 3.17 -12.79; Si -2.27 4.45 13.01; Si 2.27 4.45 13.01; Si 4.54 3.17 12.79; W 0.00 0.95 -14.13; W 0.00 -3.56 -14.13; W 4.54 0.95 -14.13; W -4.54 -3.56 -14.13"}, "run_times": ["relaxations with the learned potential PET-MAD, which propose the guest's sites, 3 runs (81 to 168 atoms): 48 to 177 s each on 16 vCPUs (AMD EPYC, Intel Xeon).", "r²SCAN relaxation, 14 runs (81 to 168 atoms): 64 to 422 s each on 8 vCPUs (AMD EPYC, Intel Xeon).", "r²SCAN single point, with a search for lower electronic states, in the DFT code, 2 runs (81 atoms): 222 to 299 s each on 8 vCPUs (AMD EPYC, Intel Xeon).", "PBEsol stresses of the perfect crystal, for its lattice, in the DFT code (3 atoms): 22 s on 16 vCPUs (AMD EPYC).", "PBEsol single point, with a search for lower electronic states, in the DFT code, 2 runs (81 atoms): 158 to 161 s each on 8 vCPUs (AMD EPYC).", "RPBE stresses of the perfect crystal, for its lattice, in the DFT code (3 atoms): 25 s on 16 vCPUs (AMD EPYC).", "RPBE single point, with a search for lower electronic states, in the DFT code, 2 runs (81 atoms): 146 to 179 s each on 8 vCPUs (Intel Xeon).", "r²SCAN single point, with a search for lower electronic states, in the DFT code, 3 runs (168 atoms): 36 to 55 s each on one H200.", "r²SCAN single point, with a search for lower electronic states, in the DFT code, 4 runs (168 atoms): 432 to 506 s each on 16 vCPUs (AMD EPYC).", "PBEsol single point, with a search for lower electronic states, in the DFT code, 2 runs (168 atoms): 227 to 240 s each on 16 vCPUs (AMD EPYC).", "RPBE single point, with a search for lower electronic states, in the DFT code, 2 runs (168 atoms): 257 to 291 s each on 16 vCPUs (AMD EPYC).", "PBEsol single point, with a search for lower electronic states, in the DFT code, 2 runs (168 atoms): 24 to 29 s each on one H200.", "RPBE single point, with a search for lower electronic states, in the DFT code, 2 runs (168 atoms): 24 to 28 s each on one H200."]}